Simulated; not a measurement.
{"formula": "HfPdSi", "space_group": "Pnma", "property": "relaxed structure and formation energy", "method": {"name": "r²SCAN", "program": "dft", "known_error": "On alloys and other crystals with few anions or none in our tests, it missed measured formation enthalpies by 0.05 eV per atom and volumes by 1.5% on average. Its competing phases and elements may have used one too. Put on one zero, their energies agreed within 0.13 meV per atom in nine of ten, but about one magnetic run in fifty ended in another state."}, "notes": ["A learned potential took the relaxation's first steps, and DFT finished it. No distortion of lower symmetry was looked for, except any that an order of spins or orbitals brings, so the crystal may be unstable against one.", "The values with spin–orbit coupling rest on a further run, with no atom moved. All the others leave it out.", "The hull is built from a list of measured and predicted phases of these elements, in the same method. Most of those were relaxed by a learned potential and then loosely by DFT, which in a few left the potential's cell as it was.", "In our tests the cohesive energies of 22 transition metals missed by 0.4 eV per atom on average, and a compound carries its elements' errors in proportion.", "The states at the Fermi level are averaged over about 0.1 eV."], "caution": "Some of these results are doubtful; see the notes after them.", "values": {"formation_energy_eV_per_atom": -0.98, "energy_above_hull_meV_per_atom": 0, "cohesive_energy_eV_per_atom": 6.02, "band_gap_eV": 0.0, "states_at_fermi_level_per_eV_per_atom": 0.06, "unenhanced_sommerfeld_coefficient_mJ_per_K2_per_mol_of_atoms": 0.14, "density_g_per_cm3": 10.81, "volume_Å3_per_atom": 16.02, "magnetic_order": "none", "formation_energy_with_spin_orbit_eV_per_atom": -0.978, "band_gap_with_spin_orbit_eV": 0.0, "states_at_fermi_level_with_spin_orbit_per_eV_per_atom": 0.06, "dimensions_of_bonding": 3, "is_polar": false, "nearest_neighbours_Å": {"Pd–Si": 2.48, "Hf–Si": 2.73}, "neighbours": {"Hf": "5 Si (2 at 2.73, 1 at 2.75 and 2 at 2.82 Å), 6 Pd at 2.97 to 3.12 Å and 4 Hf (2 at 3.35 and 2 at 3.46 Å)", "Pd": "4 Si (2 at 2.48, 1 at 2.49 and 1 at 2.56 Å), 2 Pd at 2.85 Å and 6 Hf at 2.97 to 3.12 Å [distorted cuboctahedron]", "Si": "4 Pd (2 at 2.48, 1 at 2.49 and 1 at 2.56 Å) and 5 Hf (2 at 2.73, 1 at 2.75 and 2 at 2.82 Å)"}, "shortest_distances_of_other_pairs_Å": {"Si–Si": 3.8}, "lowest_mixture_of_other_formulas": [{"formula": "Hf3Pd2Si3", "space_group": "Cmcm", "share_of_atoms": 0.821, "formation_energy_eV_per_atom": -0.914, "structure_is_by_analogy": true}, {"formula": "HfPd5Si", "space_group": "P4/mmm", "share_of_atoms": 0.179, "formation_energy_eV_per_atom": -0.819, "structure_is_from": "Alexandria"}], "energy_above_that_mixture_meV_per_atom": -82}, "measured": ["Measured at an unlisted temperature: a = 6.570 Å, b = 3.874 Å and c = 7.565 Å (Yashiro et al., Journal of Alloys and Compounds 298, 51, 2000; COD 1522279). The relaxed volume is 0.1% smaller. In the measured cell, the relaxed fractional coordinates put every atom within 0.07 Å of its measured place.", "Measured: volume 16.05 Å³/atom (diffraction)."], "structure": {"cell": {"a": 6.572, "b": 3.869, "c": 7.563}, "sites": [["Hf", "4c", 0.0274, 0.25, 0.1792], ["Pd", "4c", 0.1425, 0.25, 0.5621], ["Si", "4c", 0.2587, 0.25, 0.876]], "relaxed_in": "r²SCAN", "before_relaxation": {"source": "a measured one from the Crystallography Open Database", "space_group": "Pnma", "cell": {"a": 6.57, "b": 3.874, "c": 7.565}, "sites": [["Hf", "4c", 0.0274, 0.25, 0.1815], ["Pd", "4c", 0.1426, 0.25, 0.559], ["Si", "4c", 0.2645, 0.25, 0.8688]]}}, "notes_on_the_results": {"notes": ["The formation energy is relative to hcp Hf, fcc Pd (ferromagnetic in r²SCAN, unlike the real metal; the moments lower it by about 10 meV per atom) and diamond Si.", "Learned potentials relaxed some other structures of this formula and put them higher, and DFT didn't calculate them, so one may still be lower. The nearest is in space group P2_1/m, and is estimated to lie about 10 meV per atom higher.", "The relaxed crystal is itself among the listed phases, one from the Materials Project, and the Materials Project or the COD lists a sample in its space group.", "No lower state came from starting with parallel spins.", "It has no gap, as the valence and conduction bands overlap, by at least 0.35 eV.", "With spin–orbit coupling it has no gap, as the valence and conduction bands overlap by at least 0.32 eV. Without it there is none, as they overlap by at least 0.35 eV. The two overlaps come from different k-points, so a change in them needn't all be the coupling's."]}, "run_times": {"relaxation_and_ground_state": ["r²SCAN single point, 5 runs (12 atoms): from 14 s (54 k-points, spin-polarised) to 25 s (168 k-points, spin-polarised, light settings) on 4 vCPUs (AMD EPYC), summing to 87 s.", "r²SCAN single point (12 atoms, 480 k-points): 8 s on 16 vCPUs (AMD EPYC).", "r²SCAN relaxation, 2 runs (12 atoms): 11 s (108 k-points, 5 steps) and 12 s (480 k-points, 3 steps) on 16 vCPUs (AMD EPYC).", "r²SCAN single point with band energies, 2 runs (12 atoms, 240 k-points): 15 s (bands at 204 k-points) and 25 s (bands at 651 k-points) on 16 vCPUs (AMD EPYC).", "r²SCAN single point with band energies, 2 runs (12 atoms, 240 k-points): 17 s (bands at 24 k-points) and 19 s (bands at 14 k-points) on 4 vCPUs (AMD EPYC).", "r²SCAN single point with density of states (12 atoms, 108 k-points, 864-point k-mesh for the density of states): 9 s on 16 vCPUs (AMD EPYC).", "r²SCAN+SOC single point with density of states (12 atoms, 108 k-points, 864-point k-mesh for the density of states): 2.7 min on 16 vCPUs (AMD EPYC).", "r²SCAN+SOC single point with band energies (12 atoms, 108 k-points, bands at 15 k-points): 15 s on 16 vCPUs (AMD EPYC).", "Together these used 76 vCPU-minutes."]}}